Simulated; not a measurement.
{"formula": "Pd4PtCu", "space_group": "P2/m", "property": "relaxed structure and formation energy", "method": {"name": "r²SCAN", "program": "dft", "known_error": "On alloys and other crystals with few anions or none in our tests, it missed measured formation enthalpies by 0.05 eV per atom and volumes by 1.5% on average. Its competing phases and elements may have used any of our builds. Put on one zero, their energies agreed within 0.13 meV per atom in nine of ten, but about one magnetic run in fifty ended in another state."}, "notes": ["A learned potential took the relaxation's first steps, and DFT finished it. No distortion of lower symmetry was looked for, except any that an order of spins or orbitals brings, so the crystal may be unstable against one.", "The values with spin–orbit coupling rest on a further run, with no atom moved and the spins started along c. All the others leave it out.", "The hull is built from a list of measured and predicted phases of these elements, in the same method. Most of those were relaxed by a learned potential and then loosely by DFT, which in a few left the potential's cell as it was.", "In our tests the cohesive energies of 22 transition metals missed by 0.4 eV per atom on average, and a compound carries its elements' errors in proportion.", "The states at the Fermi level are averaged over about 0.1 eV.", "A label such as Pd1 counts that element's sites, in the structure's order.", "The formation energy is relative to fcc Pd (ferromagnetic in r²SCAN, unlike the real metal; the moments lower that metal by about 10 meV per Pd atom), fcc Pt and fcc Cu.", "Our list of phases has no other structure of this formula, so none was compared."], "caution": "Some of these results are doubtful; see the notes after them.", "structure": {"cell": {"a": 4.74, "b": 2.747, "c": 6.676, "beta": 90.2}, "sites": [["Pd", "2m", 0.3347, 0, 0.3286], ["Pd", "2n", 0.1694, 0.5, 0.6716], ["Pt", "1a", 0, 0, 0], ["Cu", "1e", 0.5, 0.5, 0]], "relaxed_in": "r²SCAN", "before_relaxation": {"source": "a calculated one from the Alexandria database", "space_group": "P2/m", "cell": {"a": 4.803, "b": 2.775, "c": 6.738, "beta": 90.31}, "sites": [["Pd", "2m", 0.334, 0, 0.3289], ["Pd", "2n", 0.1694, 0.5, 0.672], ["Pt", "1a", 0, 0, 0], ["Cu", "1e", 0.5, 0.5, 0]]}}, "values": {"formation_energy_eV_per_atom": -0.055, "energy_above_hull_meV_per_atom": 13, "cohesive_energy_eV_per_atom": 4.38, "band_gap_eV": 0.0, "states_at_fermi_level_per_eV_per_atom": 1.19, "unenhanced_sommerfeld_coefficient_mJ_per_K2_per_mol_of_atoms": 2.81, "density_g_per_cm3": 13.07, "volume_Å3_per_atom": 14.49, "magnetic_order": "ferromagnetic", "kind_of_order_is_decided_in_this_method": false, "net_moment_μB_per_formula_unit": 1.0, "formation_energy_with_spin_orbit_eV_per_atom": -0.055, "band_gap_with_spin_orbit_eV": 0.0, "states_at_fermi_level_with_spin_orbit_per_eV_per_atom": 1.31, "dimensions_of_bonding": 3, "is_polar": false, "nearest_neighbours_Å": {"Pd–Cu": 2.69, "Pd–Pt": 2.7}, "neighbours": {"Pd1": "1 Pt at 2.70 Å, 2 Cu at 2.71 Å and 9 Pd at 2.72 to 2.78 Å [cuboctahedron]", "Pd2": "1 Cu at 2.69 Å, 2 Pt at 2.71 Å and 9 Pd at 2.72 to 2.79 Å [cuboctahedron]", "Pt": "6 Pd (2 at 2.70 and 4 at 2.71 Å), 4 Cu at 2.74 Å and 2 Pt at 2.75 Å [cuboctahedron]", "Cu": "6 Pd (2 at 2.69 and 4 at 2.71 Å), 4 Pt at 2.74 Å and 2 Cu at 2.75 Å [cuboctahedron]"}, "lowest_mixture_of_other_formulas": [{"formula": "Pd6PtCu", "space_group": "Fm-3m", "share_of_atoms": 0.667, "formation_energy_eV_per_atom": -0.051, "structure_is_from": "OQMD"}, {"formula": "Pd2PtCu", "space_group": "Cmmm", "share_of_atoms": 0.333, "formation_energy_eV_per_atom": -0.102, "structure_is_from": "Alexandria"}], "energy_above_that_mixture_meV_per_atom": 13}, "notes_on_the_results": {"notes": ["The relaxed crystal is itself among the listed phases, one from Alexandria.", "The magnetic order is undecided, since the lowest states are too close to rank with confidence. DFT often gives a metal weak moments that the real one lacks, so this one's may not be real.", "Spin–orbit coupling takes its largest spin moment from 0.24 to 0.16 μB."]}, "run_times": {"relaxation_and_ground_state": ["The learned potential PET-MAD, first guess at the structure, which DFT may not use (6 atoms): 15 s on 4 vCPUs (AMD EPYC).", "r²SCAN single point, 9 runs (6 atoms): from 11 s (96 k-points, spin-polarised) to 47 s (504 k-points, spin-polarised, light settings) on 4 vCPUs (AMD EPYC), summing to 4.1 min.", "r²SCAN single point (6 atoms, 972 k-points, spin-polarised): 17 s on 16 vCPUs (AMD EPYC).", "r²SCAN relaxation, 3 runs (6 atoms): from 14 s (972 k-points, 5 steps) to 25 s (972 k-points, spin-polarised, 4 steps) on 16 vCPUs (AMD EPYC), summing to 55 s.", "r²SCAN single point with band energies (6 atoms, 972 k-points, bands at 628 k-points, spin-polarised): 27 s on 16 vCPUs (AMD EPYC).", "r²SCAN single point with density of states (6 atoms, 216 k-points, 1,728-point k-mesh for the density of states, spin-polarised): 15 s on 16 vCPUs (AMD EPYC).", "r²SCAN+SOC single point with density of states (6 atoms, 216 k-points, 1,728-point k-mesh for the density of states): 40 s on 16 vCPUs (AMD EPYC).", "Together these used 58 vCPU-minutes."]}}